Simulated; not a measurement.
{"formula": "Fr2KMo3F12", "space_group": "R-3m", "property": "relaxed structure and formation energy", "method": {"name": "r²SCAN+U (U = 2.7 eV on Mo)", "program": "dft", "known_error": "On oxides and halides with a U in our tests, it missed measured formation enthalpies by 0.03 eV per atom and volumes by 1% on average."}, "notes": ["The values with spin–orbit coupling rest on a further run, with no atom moved and the spins started along c. All the others leave it out.", "The hull is built from a list of measured and predicted phases of these elements, in the same method. Most of those were relaxed by a learned potential and then loosely by DFT, which in a few left the potential's cell as it was.", "The energies of the metals with a U, and of O₂, F₂ and Cl₂, each have a shift that is fitted to measured formation enthalpies.", "In our tests on fluorides of Cr and Co, the method favoured the metal's higher valence by about 0.2 eV per metal atom, which bears on the energy above the hull.", "A label such as F1 counts that element's sites, in the structure's order.", "The formation energy is relative to bcc Fr (a calculated form, as the solid has never been made), bcc K, Mo's fitted energy and F₂'s fitted energy.", "Our list of phases has no other structure of this formula, so none was compared.", "Nearly all the compounds of Fr from which the hull is built are copies of like elements' compounds, so a missing competing phase is likelier than usual.", "Francium has no stable isotope, so this crystal is radioactive.", "The gap in r²SCAN+U may be too narrow, but a U on Mo or W can also open a gap in a crystal that is really a metal.", "r²SCAN+U can choose the wrong magnetic order, or give one to a crystal that really has none."], "caution": "Some of these results are doubtful; see the notes after them.", "values": {"formation_energy_eV_per_atom": -2.905, "energy_above_hull_meV_per_atom": 6, "band_gap_eV": 3.47, "gap_is_direct": false, "least_direct_gap_eV": 3.49, "density_g_per_cm3": 4.82, "volume_Å3_per_atom": 19.16, "magnetic_order": "ferrimagnetic", "kind_of_order_is_decided_in_this_method": false, "net_moment_μB_per_formula_unit": 3.0, "formation_energy_with_spin_orbit_eV_per_atom": -2.904, "band_gap_with_spin_orbit_eV": 3.47, "dimensions_of_bonding": 3, "is_polar": false, "nearest_neighbours_Å": {"Mo–F": 2.03, "K–F": 2.69, "Fr–F": 3.02}, "neighbours": {"Fr": "9 F (3 at 3.02, 3 at 3.46 and 3 at 3.70 Å) [6 more F at 3.94 Å]", "K": "6 F at 2.69 Å [KF₆ octahedron, angles 79 to 101°]", "Mo": "6 F (2 at 2.03 and 4 at 2.08 Å) [MoF₆ octahedron, angles 83 to 97°]", "F1": "2 Mo at 2.08 Å (141° apart) and 2 Fr at 3.46 and 3.70 Å", "F2": "1 Mo at 2.03 Å, 1 K at 2.69 Å and 1 Fr at 3.02 Å"}, "shortest_distances_of_other_pairs_Å": {"Mo–Mo": 3.93, "K–Mo": 3.95}, "lowest_mixture_of_other_formulas": [{"formula": "Fr2KMoF6", "space_group": "Fm-3m", "share_of_atoms": 0.556, "formation_energy_eV_per_atom": -3.005, "structure_is_by_analogy": true}, {"formula": "MoF3", "space_group": "R-3c", "share_of_atoms": 0.444, "formation_energy_eV_per_atom": -2.795, "structure_is_from": "the Materials Project"}], "energy_above_that_mixture_meV_per_atom": 6}, "structure": {"cell": {"a": 7.851, "c": 19.387}, "sites": [["Fr", "6c", 0, 0, 0.3814], ["K", "3a", 0, 0, 0], ["Mo", "9d", 0.5, 0, 0.5], ["F", "18h", 0.1319, 0.8681, 0.1571], ["F", "18h", 0.157, 0.843, 0.7291]], "relaxed_in": "r²SCAN+U (U = 2.7 eV on Mo)", "before_relaxation": {"source": "a guess, made by putting other elements into another crystal's structure, with its cell estimated from like compounds, by learned potentials and a fit to DFT's volumes", "space_group": "R-3m", "cell": {"a": 7.938, "c": 19.436}, "sites": [["Fr", "6c", 0, 0, 0.3783], ["K", "3a", 0, 0, 0], ["Mo", "9d", 0.5, 0, 0.5], ["F", "18h", 0.1207, 0.8793, 0.1619], ["F", "18h", 0.1589, 0.8411, 0.7294]]}}, "notes_on_the_results": {"notes": ["DFT reaches this structure both by itself and after a learned potential has taken the relaxation's first steps. No distortion of lower symmetry was looked for, except any that an order of spins or orbitals brings, so the crystal may be unstable against one.", "Through its 6 F, Mo shares corners with 4 Mo (Mo–F–Mo 141°). That count leaves out Fr and K.", "The relaxed crystal is itself among the listed phases, one built by analogy with a form of Cs₂KMo₃F₁₂.", "The magnetic order is undecided, since the lowest states are too close to rank with confidence.", "The gap depends on the order: in r²SCAN+U and on the same k-points, another state, with opposed spins and no net moment, has a gap that is 0.35 eV wider.", "Occupations of the d shells' natural orbitals, out of 1 for each spin, with U = 2.7 eV on Mo: Mo, majority 0.98 × 3, 0.25, 0.21 and minority 0.22, 0.18, 0.11, 0.10, 0.07.", "The band gap is indirect, from the zone-boundary point k = (0, 0, 1.5) to Γ. Both edges of the gap belong to the majority spin. The least direct gap within one spin lies at Γ. Here k is in the reciprocal axes of the conventional cell."]}, "run_times": {"relaxation_and_ground_state": ["The learned potential PET-MAD, first guess at the structure, which DFT may not use (18 atoms): 18 s on 4 vCPUs (AMD EPYC).", "r²SCAN+U single point, 8 runs: from 16 s (18 atoms, 16 k-points, light settings) to 59 s (36 atoms, 8 k-points, spin-polarised, light settings) on 4 vCPUs (Intel Xeon), summing to 5.2 min.", "r²SCAN+U single point, 6 runs (spin-polarised): from 25 s (18 atoms, 128 k-points) to 2.1 min (36 atoms, 64 k-points) on 16 vCPUs (Intel Xeon), summing to 5.1 min.", "r²SCAN+U relaxation (18 atoms, 3×3×3 k-mesh, spin-polarised, 9 steps): 88 s on 16 vCPUs (Intel Xeon).", "r²SCAN+U relaxation (18 atoms, 16 k-points, spin-polarised, 5 steps): 1.9 min on 4 vCPUs (Intel Xeon).", "r²SCAN+U single point with band energies, 3 runs (18 atoms, spin-polarised): from 23 s (16 k-points, bands at 12 k-points) to 86 s (128 k-points, bands at 87 k-points) on 16 vCPUs (Intel Xeon), summing to 2.6 min.", "r²SCAN+U+SOC single point with band energies (18 atoms, 16 k-points, bands at 12 k-points): 83 s on 16 vCPUs (Intel Xeon).", "Together these used 3.3 vCPU-hours."]}}